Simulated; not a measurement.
{"material": "amorphous SiO₂/largely crystalline HfO₂ with an oxide layer of 75% Ga and 25% Al", "family": "dipole layers between amorphous silica and largely crystalline hafnia", "design": {"dopant": "Al", "codopant": "Ga", "share": 75}, "added_cations_1e14_per_cm2": {"Al": 1.81, "Ga": 5.44}, "method": "Learned potentials made this structure. NEP89 quenched the two films, and PET-MAD relaxed them, and then, with every mass set to 25 u, melted the middle of the stack at 5000 K, held it at 3200 K for 4.5 ps, cooled it to 1400 K in 9 ps and then to 100 K, and relaxed it. r²SCAN at 500 eV (PAW, Γ point, dipole correction) then relaxed it for up to 12 steps, towards 0.12 eV/Å. Atoms tagged 0 stayed where the potentials put them, and those tagged 2 moved as one body. The undoped stacks' and crystalline oxides' values were calculated beforehand in the DFT code, with the same PAW files. A threshold shift is the vacuum step of a blank, which is the same stack with a layer of HfO₂, less this stack's.", "check_against_measurements": "This method missed its check: for six elements, differences between mean shifts were 0.32 V off, where 0.25 was allowed and predicting no change gives 0.44. That supports a large change's direction, and not its size. The other quantities are unchecked. Measured with Al alone, in other stacks: +40 mV for each 10¹⁴/cm² (Suarez-Segovia et al., IEEE Electron Device Letters), and +0.12 V for 0.56 nm of its oxide (Zheng et al., IEEE Transactions on Electron Devices, 2022). No measured shift was compared for Ga.", "limits": "There is no silicon channel, gate metal or fixed charge, and the layer was put at the interface by hand. The potentials have no explicit long-range electrostatics. PET-MAD's energies favour large dipoles more than r²SCAN's do, so it probably exaggerates differences between layers. The slab's free faces can set its gap. The melt's height is fixed by an assumed volume for each oxide, which the added thickness mostly repeats.", "note": "This is one small glass. Its step scatters from glass to glass by 0.6 to 1.2 V, depending on the layer, so only the mean of many is a prediction. A state's shares are as the DFT code divides it among the atoms, and another division would give other shares.", "zero_of_the_shifts": "The blank only adds HfO₂ to HfO₂, which should shift nothing, yet its vacuum step lies 0.26 ± 0.05 V from that of the stack with no layer, for an unknown cause. So the zero of these shifts is unsure by about that much, and those from the blank were mostly more negative than the measured ones.", "threshold_shift_of_all_cells_V": {"mean": 0.098, "standard_error": 0.073, "cells": 128, "mean_from_the_stack_with_no_layer": 0.363}, "r2SCAN": {"vacuum_step_hafnia_less_silica_eV": -0.851, "slab_gap_eV": 3.579, "highest_filled_state_shares": {"O": 0.95, "Si": 0.0, "Hf": 0.03, "Ga": 0.02, "Al": 0.0}, "lowest_empty_state_shares": {"O": 0.55, "Si": 0.07, "Hf": 0.03, "Ga": 0.34, "Al": 0.01}, "threshold_shift_V": 0.303, "largest_force_left_eV_per_angstrom": 0.093, "dopants": {"Al": {"effective_coordination_number": 3.91, "oxygen_bond_angstrom": 1.785, "share_of_its_oxygens_on_Si": 0.43, "share_of_its_oxygens_on_Hf": 0.43}, "Ga": {"effective_coordination_number": 4.0, "oxygen_bond_angstrom": 1.858, "share_of_its_oxygens_on_Si": 0.43, "share_of_its_oxygens_on_Hf": 0.52}}, "Si_O_Si_bridges": 41, "oxygens_on_one_Si": 14, "O_O_bonds": 0}, "structure_from_the_learned_potentials": {"cell_angstrom": [10.5, 10.5, 28.0], "elements": "O O Si Si O O O O O Si O O O Si Si Si O O Si O Si O O Si O Si O Si O O O O O O O Si Si O Si O Si Si Si O O O Si Si O Si O O O O Si O O Si O O O O O O Si O O O O O Si O Hf O O O O Hf Hf Hf O O O O O Hf O Hf O Hf O O O O Hf Hf O O Hf O O O Hf Hf Hf O O O O Hf O O Hf O O Hf Hf O O O O O O O O Hf O Hf O O O O Hf O O O Hf Hf O Hf O O Hf O Ga O Ga O O O Ga Al Ga O Ga O O O Ga O O O O Al", "tags": "01011100010100111110101100111011011000000010000101000001101110110101001122121222111121212111222212121112122211222112112212211112111212212221121211111111111111111111", "positions_angstrom": [[4.548, 9.423, 6.095], [9.737, 3.63, 9.191], [1.286, 8.733, 8.704], [0.745, 0.816, 9.708], [2.898, 0.983, 13.147], [4.928, 2.491, 14.315], [8.358, 1.677, 8.265], [8.595, 7.397, 7.559], [8.01, 4.345, 7.37], [4.232, 5.367, 9.743], [7.079, 8.586, 5.606], [9.815, 0.352, 10.32], [4.397, 6.359, 8.482], [4.321, 5.8, 6.986], [4.03, 6.695, 12.367], [2.66, 1.983, 11.823], [8.916, 5.982, 9.844], [8.6, 3.896, 11.597], [9.496, 4.606, 10.456], [0.946, 1.65, 8.247], [9.315, 7.328, 9.024], [2.76, 8.645, 8.017], [5.973, 1.437, 9.503], [5.154, 5.657, 15.999], [8.089, 6.135, 5.379], [7.242, 4.876, 6.026], [4.097, 8.254, 12.565], [4.642, 2.364, 9.465], [2.307, 6.271, 12.34], [6.336, 0.711, 5.123], [4.706, 6.296, 10.956], [2.691, 4.941, 10.07], [6.229, 2.314, 7.163], [3.567, 1.893, 16.738], [2.485, 3.549, 12.321], [0.662, 1.818, 6.636], [0.393, 9.435, 6.029], [3.767, 2.085, 8.097], [6.037, 2.273, 5.565], [2.039, 2.406, 6.061], [8.977, 3.139, 7.834], [6.831, 1.205, 8.163], [9.32, 9.493, 11.141], [0.237, 0.528, 5.73], [6.647, 10.227, 7.542], [4.456, 2.57, 5.424], [3.451, 2.866, 6.68], [5.828, 8.755, 15.437], [1.895, 8.942, 5.588], [1.936, 4.84, 11.492], [9.952, 2.892, 6.552], [6.951, 3.549, 5.054], [3.434, 4.455, 6.962], [9.718, 8.455, 5.436], [8.378, 7.651, 5.971], [5.025, 3.959, 9.565], [1.377, 1.729, 10.897], [3.227, 8.516, 6.443], [8.267, 9.962, 12.243], [0.375, 4.938, 11.264], [3.938, 1.918, 10.848], [3.613, 6.975, 6.115], [6.189, 4.562, 15.376], [0.452, 5.009, 16.721], [6.135, 9.835, 6.045], [8.757, 8.568, 9.897], [0.512, 7.299, 8.881], [7.143, 8.759, 14.522], [0.296, 9.447, 7.642], [5.799, 5.492, 6.419], [8.738, 3.65, 13.223], [1.564, 9.886, 9.8], [1.462, 0.367, 21.417], [5.297, 9.121, 20.938], [6.309, 4.022, 19.316], [0.094, 0.371, 22.89], [9.293, 7.086, 18.828], [9.299, 2.116, 22.517], [1.462, 7.367, 21.416], [9.299, 9.115, 22.52], [4.021, 7.434, 19.294], [9.142, 1.968, 16.838], [1.171, 7.472, 19.394], [9.211, 9.394, 16.962], [5.342, 7.37, 22.896], [7.666, 5.801, 18.446], [8.154, 0.366, 22.945], [4.443, 5.438, 19.103], [2.574, 2.117, 21.133], [0.075, 1.765, 15.402], [2.48, 5.757, 18.102], [6.264, 9.314, 16.97], [0.095, 7.37, 22.89], [8.154, 3.867, 22.944], [4.046, 9.116, 22.521], [6.711, 7.367, 21.422], [6.384, 2.074, 17.058], [0.047, 5.623, 20.932], [2.476, 0.313, 17.625], [7.822, 2.117, 21.133], [1.107, 8.673, 17.316], [9.177, 0.487, 18.937], [0.284, 9.071, 15.524], [1.462, 3.867, 21.416], [5.208, 9.104, 18.787], [8.153, 7.366, 22.946], [5.342, 0.369, 22.894], [7.823, 5.618, 21.133], [3.701, 4.932, 15.968], [5.207, 2.16, 18.688], [7.825, 9.116, 21.134], [5.343, 3.869, 22.896], [4.046, 5.616, 22.522], [3.746, 3.592, 18.631], [9.126, 5.028, 13.926], [4.047, 2.116, 22.523], [7.782, 0.393, 17.329], [4.664, 9.807, 14.901], [0.048, 9.121, 20.933], [5.296, 5.622, 20.938], [6.566, 0.342, 19.129], [0.094, 3.868, 22.888], [2.902, 3.868, 22.944], [6.627, 7.423, 19.317], [4.068, 0.487, 18.935], [10.068, 2.386, 18.773], [9.128, 4.265, 18.804], [6.711, 0.366, 21.422], [3.582, 9.058, 17.444], [1.132, 3.828, 19.291], [7.356, 0.823, 15.124], [2.902, 0.367, 22.944], [0.294, 5.625, 18.758], [0.047, 2.122, 20.931], [2.575, 9.117, 21.13], [1.252, 0.082, 19.211], [9.298, 5.617, 22.518], [6.71, 3.867, 21.422], [5.296, 2.122, 20.938], [2.314, 3.877, 17.029], [1.525, 0.268, 15.716], [2.901, 7.367, 22.943], [10.186, 9.072, 18.815], [2.574, 5.617, 21.131], [0.847, 7.562, 13.018], [7.204, 3.137, 13.614], [2.562, 7.654, 18.13], [1.816, 8.752, 14.044], [1.756, 2.998, 15.116], [10.487, 8.517, 11.781], [3.265, 1.954, 14.875], [6.49, 2.346, 15.272], [5.595, 4.133, 13.677], [9.75, 10.452, 14.552], [3.403, 9.549, 13.65], [1.066, 2.131, 17.447], [8.25, 5.98, 16.633], [5.639, 5.776, 17.563], [9.637, 5.708, 15.512], [5.205, 7.224, 15.52], [4.65, 5.599, 13.355], [10.438, 7.225, 14.655], [9.751, 2.518, 13.74], [8.054, 10.152, 13.967]]}, "structure_after_r2SCAN": {"cell_angstrom": [10.5, 10.5, 28.0], "elements": "O O Si Si O O O O O Si O O O Si Si Si O O Si O Si O O Si O Si O Si O O O O O O O Si Si O Si O Si Si Si O O O Si Si O Si O O O O Si O O Si O O O O O O Si O O O O O Si O Hf O O O O Hf Hf Hf O O O O O Hf O Hf O Hf O O O O Hf Hf O O Hf O O O Hf Hf Hf O O O O Hf O O Hf O O Hf Hf O O O O O O O O Hf O Hf O O O O Hf O O O Hf Hf O Hf O O Hf O Ga O Ga O O O Ga Al Ga O Ga O O O Ga O O O O Al", "tags": "01011100010100111110101100111011011000000010000101000001101110110101001122121222111121212111222212121112122211222112112212211112111212212221121211111111111111111111", "positions_angstrom": [[4.548, 9.423, 6.095], [9.705, 3.657, 9.194], [1.286, 8.733, 8.704], [0.742, 0.844, 9.701], [2.81, 1.202, 13.117], [4.772, 2.837, 14.249], [8.358, 1.677, 8.265], [8.595, 7.397, 7.559], [8.01, 4.345, 7.37], [4.178, 5.404, 9.749], [7.079, 8.586, 5.606], [9.795, 0.433, 10.274], [4.397, 6.359, 8.482], [4.321, 5.8, 6.986], [3.892, 6.932, 12.278], [2.618, 2.134, 11.768], [8.869, 6.048, 9.807], [8.435, 4.072, 11.536], [9.423, 4.671, 10.42], [0.946, 1.65, 8.247], [9.312, 7.38, 9.016], [2.76, 8.645, 8.017], [5.972, 1.471, 9.499], [4.98, 6.094, 15.899], [8.089, 6.135, 5.379], [7.242, 4.876, 6.026], [3.908, 8.507, 12.364], [4.635, 2.389, 9.465], [2.185, 6.457, 12.233], [6.336, 0.711, 5.123], [4.618, 6.361, 10.952], [2.606, 5.056, 10.002], [6.229, 2.314, 7.163], [3.433, 2.296, 16.655], [2.471, 3.71, 12.231], [0.662, 1.818, 6.636], [0.393, 9.435, 6.029], [3.767, 2.085, 8.097], [6.037, 2.273, 5.565], [2.039, 2.406, 6.061], [8.977, 3.139, 7.834], [6.831, 1.205, 8.163], [9.263, 9.593, 11.086], [0.237, 0.528, 5.73], [6.647, 10.227, 7.542], [4.456, 2.57, 5.424], [3.451, 2.866, 6.68], [5.735, 9.122, 15.333], [1.895, 8.942, 5.588], [1.856, 4.99, 11.431], [9.952, 2.892, 6.552], [6.951, 3.549, 5.054], [3.434, 4.455, 6.962], [9.718, 8.455, 5.436], [8.378, 7.651, 5.971], [4.969, 3.992, 9.592], [1.347, 1.815, 10.852], [3.227, 8.516, 6.443], [8.185, 10.094, 12.148], [0.292, 4.977, 11.244], [3.906, 1.949, 10.83], [3.613, 6.975, 6.115], [6.063, 5.048, 15.318], [0.276, 5.37, 16.596], [6.135, 9.835, 6.045], [8.75, 8.65, 9.834], [0.512, 7.299, 8.881], [7.069, 9.018, 14.451], [0.296, 9.447, 7.642], [5.799, 5.492, 6.419], [8.575, 3.964, 13.168], [1.549, 9.907, 9.79], [1.289, 0.806, 21.28], [5.124, 9.56, 20.8], [6.133, 4.439, 19.168], [-0.08, 0.81, 22.752], [9.131, 7.517, 18.692], [9.126, 2.555, 22.38], [1.288, 7.806, 21.278], [9.126, 9.554, 22.382], [3.847, 7.859, 19.183], [8.987, 2.373, 16.711], [1.012, 7.899, 19.264], [9.108, 9.828, 16.825], [5.169, 7.809, 22.758], [7.493, 6.23, 18.319], [7.981, 0.805, 22.808], [4.251, 5.861, 18.986], [2.401, 2.556, 20.996], [-0.049, 2.111, 15.313], [2.295, 6.18, 17.978], [6.145, 9.698, 16.858], [-0.079, 7.809, 22.753], [7.98, 4.306, 22.807], [3.873, 9.554, 22.383], [6.537, 7.806, 21.284], [6.233, 2.408, 16.888], [-0.126, 6.062, 20.795], [2.334, 0.73, 17.543], [7.649, 2.556, 20.996], [0.973, 9.073, 17.206], [9.014, 0.908, 18.828], [0.199, 9.425, 15.399], [1.288, 4.306, 21.279], [5.062, 9.514, 18.665], [7.98, 7.805, 22.809], [5.169, 0.808, 22.757], [7.65, 6.057, 20.995], [3.541, 5.338, 15.884], [5.044, 2.58, 18.529], [7.651, 9.555, 20.996], [5.169, 4.308, 22.759], [3.873, 6.055, 22.385], [3.573, 4.007, 18.511], [8.951, 5.383, 13.795], [3.874, 2.555, 22.385], [7.651, 0.781, 17.227], [4.62, 10.174, 14.722], [-0.126, 9.56, 20.796], [5.123, 6.061, 20.801], [6.402, 0.764, 19.003], [-0.08, 4.307, 22.751], [2.728, 4.307, 22.807], [6.465, 7.876, 19.186], [3.908, 0.916, 18.833], [9.901, 2.815, 18.64], [8.954, 4.694, 18.677], [6.538, 0.805, 21.285], [3.446, 9.483, 17.32], [0.962, 4.252, 19.14], [7.265, 1.077, 14.979], [2.729, 0.806, 22.807], [0.122, 6.053, 18.625], [-0.126, 2.561, 20.794], [2.402, 9.556, 20.992], [1.09, 0.502, 19.096], [9.125, 6.056, 22.381], [6.537, 4.306, 21.284], [5.122, 2.561, 20.801], [2.15, 4.281, 16.915], [1.436, 0.631, 15.595], [2.728, 7.806, 22.806], [10.036, 9.484, 18.69], [2.401, 6.056, 20.994], [0.804, 7.768, 12.998], [7.049, 3.474, 13.6], [2.417, 8.076, 18.0], [1.76, 9.006, 13.982], [1.627, 3.346, 15.001], [10.434, 8.646, 11.729], [3.113, 2.264, 14.801], [6.348, 2.535, 15.102], [5.45, 4.496, 13.702], [9.676, 10.783, 14.394], [3.336, 9.802, 13.535], [0.911, 2.512, 17.327], [8.096, 6.402, 16.519], [5.452, 6.242, 17.467], [9.455, 6.06, 15.394], [4.994, 7.658, 15.426], [4.486, 5.948, 13.377], [10.336, 7.545, 14.592], [9.615, 2.868, 13.684], [7.987, 10.388, 13.859]]}, "run_times": ["melt and quench of 2 cells with the learned potential PET-MAD, 64 runs (164 atoms): 2,758 to 4,999 s each on 4 vCPUs (AMD EPYC, Intel Xeon).", "r²SCAN relaxation, 128 runs (164 atoms): 114 to 558 s each on 16 vCPUs (AMD EPYC, Intel Xeon).", "HSE06 single point, 4 runs (164 atoms): 427 to 525 s each on 16 vCPUs (AMD EPYC)."]}